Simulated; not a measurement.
{"formula": "Ca4LaMg5", "space_group": "P4/mmm", "property": "magnetic moments under pressure", "method": {"name": "r²SCAN, from cells of slightly less and more volume with the shape and atoms relaxed, at 0 K", "program": "dft", "known_error": "In our tests of r²SCAN on three strongly magnetic metals, the net moment's fall with pressure was within 12% of the measured one in two of them, but three times too small in YFe₂, and in 29 crystals whose d ln m/d ln V was 1 or more, another meta-GGA found no magnetic order in half, and typically differed by a factor of two in the rest."}, "caution": "The crystal's structure or ground state is in some doubt; see the notes after the results.", "structure": {"cell": {"a": 3.958, "c": 20.119}, "sites": [["Ca", "2g", 0, 0, 0.2014], ["Ca", "2g", 0, 0, 0.4004], ["La", "1a", 0, 0, 0], ["Mg", "1d", 0.5, 0.5, 0.5], ["Mg", "2h", 0.5, 0.5, 0.102], ["Mg", "2h", 0.5, 0.5, 0.3016]], "relaxed_in": "r²SCAN", "starting_structure": "a calculated one from the Alexandria database"}, "values": {"log_moment_slope_with_log_volume": 1.25, "hydrostatic_bulk_modulus_GPa": 27.5}, "ground_state": {"method": "r²SCAN", "program": "dft", "energy_above_hull_meV_per_atom": 20, "magnetic_order": "ferromagnetic", "kind_of_order_is_decided_in_this_method": false}, "notes_on_the_results": {"notes": ["With 2% less and more volume (steps of 0.02 in ln V), and the shape and atoms relaxed, in the same magnetic order, the pressure changes by +0.57 and −0.53 GPa, which is a bulk modulus of 27.5 GPa. Each 1% of volume changes a by 0.34% and c by 0.32%.", "The integral of the spin density's size, which is 0.05 μB per atom, changes by −2.36% when squeezed and by +2.66% when stretched, so d ln m/d ln V is 1.25. The net moment changes by −0.004 and +0.004 μB per formula unit.", "The remaining notes are on the crystal's structure and ground state.", "The magnetic order is undecided, since the lowest states are too close to rank with confidence. DFT often gives a metal weak moments that the real one lacks, so this one's may not be real."]}, "run_times": {"this_property": ["r²SCAN relaxation in a fixed cell, 5 runs (10 atoms, 324 k-points, spin-polarised): from 20 s (1 step) to 42 s (3 steps) on 16 vCPUs (AMD EPYC), summing to 2.5 min."]}}